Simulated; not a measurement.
{"material": "amorphous SiO₂/largely crystalline HfO₂ with an oxide layer of Pa", "family": "dipole layers between amorphous silica and largely crystalline hafnia", "design": {"dopant": "Pa", "codopant": null, "share": 50}, "added_cations_1e14_per_cm2": {"Pa": 7.26}, "method": "Learned potentials made this structure. NEP89 quenched the two films, and PET-MAD relaxed them, and then, with every mass set to 25 u, melted the middle of the stack at 5000 K, held it at 3200 K for 4.5 ps, cooled it to 1400 K in 9 ps and then to 100 K, and relaxed it. r²SCAN at 500 eV (PAW, Γ point, dipole correction) then relaxed it for up to 12 steps, towards 0.12 eV/Å. Atoms tagged 0 stayed where the potentials put them, and those tagged 2 moved as one body. The undoped stacks' and crystalline oxides' values were calculated beforehand in the DFT code, with the same PAW files. A threshold shift is the vacuum step of a blank, which is the same stack with a layer of HfO₂, less this stack's.", "check_against_measurements": "This method missed its check: for six elements, differences between mean shifts were 0.32 V off, where 0.25 was allowed and predicting no change gives 0.44. That supports a large change's direction, and not its size. The other quantities are unchecked. No measured shift was compared for Pa.", "limits": "There is no silicon channel, gate metal or fixed charge, and the layer was put at the interface by hand. The potentials have no explicit long-range electrostatics. PET-MAD's energies favour large dipoles more than r²SCAN's do, so it probably exaggerates differences between layers. The slab's free faces can set its gap. The melt's height is fixed by an assumed volume for each oxide, which the added thickness mostly repeats.", "note": "This is one small glass. Its step scatters from glass to glass by 0.6 to 1.2 V, depending on the layer, so only the mean of many is a prediction. A state's shares are as the DFT code divides it among the atoms, and another division would give other shares.", "zero_of_the_shifts": "The blank only adds HfO₂ to HfO₂, which should shift nothing, yet its vacuum step lies 0.26 ± 0.05 V from that of the stack with no layer, for an unknown cause. So the zero of these shifts is unsure by about that much, and those from the blank were mostly more negative than the measured ones.", "threshold_shift_of_all_cells_V": {"mean": -0.263, "standard_error": 0.056, "cells": 127, "mean_from_the_stack_with_no_layer": 0.001}, "r2SCAN": {"vacuum_step_hafnia_less_silica_eV": -1.529, "slab_gap_eV": 2.96, "highest_filled_state_shares": {"O": 0.86, "Si": 0.01, "Hf": 0.01, "Pa": 0.12}, "lowest_empty_state_shares": {"O": 0.11, "Si": 0.0, "Hf": 0.01, "Pa": 0.88}, "threshold_shift_V": -0.059, "largest_force_left_eV_per_angstrom": 0.11, "dopants": {"Pa": {"effective_coordination_number": 5.62, "oxygen_bond_angstrom": 2.2, "share_of_its_oxygens_on_Si": 0.4, "share_of_its_oxygens_on_Hf": 0.49}}, "Si_O_Si_bridges": 38, "oxygens_on_one_Si": 19, "O_O_bonds": 0}, "structure_from_the_learned_potentials": {"cell_angstrom": [10.5, 10.5, 30.0], "elements": "O Si O O Si O O O O O O O Si Si O O Si Si O O Si O O O O O O Si Si O Si Si O Si Si Si O Si O O O Si Si O O O O O Si Si O O Si Si O O O O O O Si O O O O Si O O O O Si O O O O Hf O O Hf O O O O O O O Hf O O O O O O Hf O O O O Hf O O O Hf Hf O O Hf Hf O O O O O O O O Hf O Hf O Hf Hf O Hf O Hf O Hf O Hf Hf O Hf O O Hf O Hf Hf O O Hf O Hf O O Pa O O O Pa Pa O O O Pa O O O O O O Pa Pa Pa O O O Pa O O O", "tags": "1110101000100111000001001001111110110001010111110001001000010100101100101222221122111122212121221122121111222111111212221222212121112121222112111111111111111111111111111111", "positions_angstrom": [[2.124, 5.479, 9.869], [7.067, 5.161, 17.259], [8.093, 2.838, 11.914], [10.174, 3.996, 5.357], [5.465, 9.888, 15.486], [6.128, 1.006, 5.835], [5.428, 1.478, 10.187], [4.032, 7.667, 8.458], [0.287, 7.834, 7.673], [8.171, 8.088, 8.023], [5.563, 7.481, 12.352], [9.475, 1.37, 5.748], [5.433, 10.312, 6.729], [2.946, 4.128, 9.581], [9.762, 8.677, 10.017], [10.3, 1.682, 10.92], [9.619, 8.668, 8.423], [2.504, 10.096, 6.991], [2.319, 4.42, 5.736], [2.261, 8.677, 6.189], [0.765, 8.012, 6.129], [6.821, 7.031, 10.036], [1.303, 0.606, 6.618], [10.314, 9.224, 5.518], [0.197, 6.541, 11.218], [5.412, 8.695, 6.412], [7.575, 3.194, 5.659], [1.811, 6.544, 11.02], [0.576, 8.653, 14.052], [4.029, 3.987, 10.772], [6.902, 6.957, 11.66], [8.717, 1.5, 11.274], [10.169, 4.081, 9.95], [4.936, 7.294, 7.154], [4.314, 0.628, 10.915], [0.663, 3.034, 10.721], [6.409, 2.52, 7.961], [6.594, 1.3, 9.023], [6.242, 6.45, 7.601], [1.935, 2.837, 9.689], [8.523, 5.543, 8.581], [9.818, 7.892, 11.44], [10.264, 0.127, 6.402], [7.953, 1.161, 9.843], [1.338, 3.535, 12.129], [3.343, 7.403, 16.313], [8.332, 7.683, 12.027], [1.988, 9.473, 14.224], [9.132, 2.937, 6.066], [0.816, 5.0, 5.989], [6.099, 10.469, 8.212], [2.242, 7.993, 10.415], [6.217, 2.586, 6.336], [9.75, 4.507, 8.455], [2.714, 6.304, 12.332], [9.269, 3.171, 7.67], [0.504, 5.069, 7.587], [4.152, 6.164, 6.278], [0.719, 6.55, 5.425], [4.262, 9.607, 10.456], [3.755, 4.588, 6.508], [2.232, 4.87, 14.428], [2.544, 9.824, 8.583], [3.454, 4.271, 8.072], [8.565, 0.366, 12.41], [7.463, 6.754, 8.594], [4.815, 9.036, 14.292], [7.082, 10.162, 15.233], [3.888, 0.28, 6.588], [4.923, 3.544, 6.01], [3.294, 8.701, 9.472], [9.679, 10.195, 7.865], [9.202, 0.736, 21.066], [2.676, 2.437, 22.623], [10.45, 2.428, 22.818], [4.08, 7.678, 23.113], [2.708, 0.68, 24.574], [7.96, 0.68, 24.574], [7.88, 2.472, 16.828], [3.826, 0.592, 20.986], [10.444, 5.925, 22.822], [7.954, 4.179, 24.588], [9.145, 2.402, 18.799], [4.224, 2.362, 19.093], [3.573, 5.62, 18.791], [3.728, 4.101, 20.999], [9.327, 4.175, 23.113], [2.704, 4.177, 24.583], [0.269, 0.674, 24.632], [0.145, 1.576, 14.535], [2.667, 5.923, 22.626], [7.74, 2.184, 14.852], [7.917, 5.923, 22.628], [7.846, 5.812, 20.435], [7.927, 2.439, 22.627], [10.451, 9.423, 22.814], [6.685, 1.005, 17.708], [0.778, 5.331, 16.919], [1.418, 2.428, 24.205], [7.957, 7.676, 24.578], [9.22, 9.85, 18.87], [5.515, 7.683, 24.643], [8.07, 9.576, 20.495], [7.817, 9.544, 17.275], [6.661, 3.893, 20.619], [6.696, 9.193, 19.091], [4.08, 4.179, 23.112], [6.669, 2.431, 24.21], [5.196, 9.428, 22.821], [9.693, 3.428, 16.622], [2.165, 7.888, 18.742], [4.95, 5.391, 14.105], [1.166, 7.969, 21.028], [9.184, 4.228, 20.908], [6.023, 6.18, 19.731], [0.265, 7.676, 24.638], [5.066, 4.338, 19.468], [5.52, 0.679, 24.635], [9.332, 7.674, 23.11], [5.513, 4.179, 24.642], [8.077, 2.422, 20.566], [4.086, 0.681, 23.109], [2.705, 7.676, 24.58], [6.664, 5.928, 24.213], [5.201, 2.432, 22.82], [5.323, 0.573, 19.122], [5.193, 5.931, 22.827], [2.594, 9.378, 20.435], [2.674, 9.426, 22.625], [10.3, 4.298, 18.423], [0.1, 0.75, 18.248], [3.432, 1.256, 12.007], [1.417, 9.424, 24.205], [2.716, 2.404, 14.528], [7.926, 9.426, 22.626], [2.661, 2.328, 20.427], [0.263, 4.175, 24.639], [9.337, 0.675, 23.108], [6.667, 9.428, 24.207], [1.306, 3.602, 19.619], [4.324, 0.461, 15.928], [1.413, 5.923, 24.209], [6.048, 6.364, 17.077], [8.878, 0.513, 14.364], [3.955, 9.626, 18.855], [7.093, 5.421, 12.106], [2.132, 0.658, 15.57], [5.429, 2.937, 13.23], [0.187, 6.128, 19.243], [5.766, 8.964, 16.813], [4.02, 7.1, 13.94], [4.485, 7.523, 18.041], [1.459, 0.633, 19.816], [9.042, 0.69, 16.68], [9.848, 9.36, 14.806], [0.587, 3.842, 14.864], [1.393, 1.89, 17.12], [0.24, 8.702, 12.481], [8.321, 5.34, 18.364], [6.702, 0.86, 20.534], [0.814, 7.268, 14.864], [8.633, 7.641, 20.893], [0.668, 7.485, 17.062], [3.522, 3.543, 12.832], [1.982, 6.246, 20.38], [9.124, 7.953, 17.07], [1.033, 9.79, 17.108], [6.361, 3.777, 17.88], [7.328, 3.978, 13.556], [3.75, 7.692, 20.92], [7.493, 4.534, 15.846], [9.452, 4.512, 13.855]]}, "structure_after_r2SCAN": {"cell_angstrom": [10.5, 10.5, 30.0], "elements": "O Si O O Si O O O O O O O Si Si O O Si Si O O Si O O O O O O Si Si O Si Si O Si Si Si O Si O O O Si Si O O O O O Si Si O O Si Si O O O O O O Si O O O O Si O O O O Si O O O O Hf O O Hf O O O O O O O Hf O O O O O O Hf O O O O Hf O O O Hf Hf O O Hf Hf O O O O O O O O Hf O Hf O Hf Hf O Hf O Hf O Hf O Hf Hf O Hf O O Hf O Hf Hf O O Hf O Hf O O Pa O O O Pa Pa O O O Pa O O O O O O Pa Pa Pa O O O Pa O O O", "tags": "1110101000100111000001001001111110110001010111110001001000010100101100101222221122111122212121221122121111222111111212221222212121112121222112111111111111111111111111111111", "positions_angstrom": [[2.154, 5.468, 9.893], [7.063, 5.052, 17.111], [8.16, 2.695, 11.926], [10.174, 3.996, 5.357], [5.444, 9.795, 15.308], [6.128, 1.006, 5.835], [5.431, 1.445, 10.193], [4.032, 7.667, 8.458], [0.287, 7.834, 7.673], [8.171, 8.088, 8.023], [5.62, 7.271, 12.394], [9.475, 1.37, 5.748], [5.433, 10.312, 6.729], [2.968, 4.117, 9.588], [9.736, 8.655, 10.022], [10.347, 1.626, 10.852], [9.619, 8.668, 8.423], [2.504, 10.096, 6.991], [2.319, 4.42, 5.736], [2.261, 8.677, 6.189], [0.765, 8.012, 6.129], [6.819, 7.041, 10.032], [1.303, 0.606, 6.618], [10.314, 9.224, 5.518], [0.182, 6.498, 11.189], [5.412, 8.695, 6.412], [7.575, 3.194, 5.659], [1.79, 6.576, 10.972], [0.604, 8.569, 14.002], [4.044, 3.951, 10.787], [6.956, 6.832, 11.629], [8.779, 1.391, 11.205], [10.174, 4.064, 9.949], [4.936, 7.294, 7.154], [4.316, 0.584, 10.899], [0.667, 3.015, 10.716], [6.409, 2.52, 7.961], [6.594, 1.3, 9.023], [6.242, 6.45, 7.601], [1.949, 2.84, 9.7], [8.523, 5.543, 8.581], [9.808, 7.852, 11.421], [10.264, 0.127, 6.402], [7.972, 1.126, 9.798], [1.284, 3.488, 12.168], [3.598, 7.188, 16.148], [8.344, 7.604, 12.052], [2.006, 9.394, 14.188], [9.132, 2.937, 6.066], [0.816, 5.0, 5.989], [6.099, 10.469, 8.212], [2.151, 8.007, 10.316], [6.217, 2.586, 6.336], [9.75, 4.507, 8.455], [2.72, 6.501, 12.29], [9.269, 3.171, 7.67], [0.504, 5.069, 7.587], [4.152, 6.164, 6.278], [0.719, 6.55, 5.425], [4.261, 9.562, 10.456], [3.755, 4.588, 6.508], [2.382, 4.85, 14.225], [2.544, 9.824, 8.583], [3.454, 4.271, 8.072], [8.652, 0.204, 12.293], [7.463, 6.754, 8.594], [4.806, 8.866, 14.171], [7.067, 10.045, 15.075], [3.888, 0.28, 6.588], [4.923, 3.544, 6.01], [3.277, 8.693, 9.449], [9.679, 10.195, 7.865], [9.135, 0.603, 20.871], [2.597, 2.298, 22.438], [10.372, 2.29, 22.633], [4.002, 7.539, 22.928], [2.63, 0.541, 24.389], [7.881, 0.542, 24.389], [7.895, 2.37, 16.683], [3.768, 0.455, 20.8], [10.365, 5.786, 22.637], [7.875, 4.04, 24.404], [9.126, 2.287, 18.633], [4.184, 2.23, 18.932], [3.59, 5.505, 18.635], [3.653, 3.976, 20.818], [9.248, 4.037, 22.928], [2.625, 4.038, 24.399], [0.191, 0.535, 24.448], [0.196, 1.468, 14.446], [2.589, 5.784, 22.441], [7.76, 2.068, 14.714], [7.839, 5.784, 22.443], [7.795, 5.66, 20.274], [7.848, 2.3, 22.443], [10.372, 9.284, 22.629], [6.674, 0.914, 17.584], [0.693, 5.224, 16.631], [1.339, 2.289, 24.02], [7.878, 7.537, 24.394], [9.143, 9.679, 18.709], [5.437, 7.544, 24.458], [7.99, 9.429, 20.322], [7.754, 9.424, 17.1], [6.603, 3.772, 20.457], [6.601, 9.026, 18.935], [4.001, 4.041, 22.928], [6.59, 2.292, 24.025], [5.118, 9.289, 22.636], [9.738, 3.246, 16.436], [2.204, 7.684, 18.537], [5.029, 5.074, 13.833], [1.144, 7.791, 20.812], [9.12, 4.086, 20.746], [5.998, 6.053, 19.5], [0.187, 7.538, 24.453], [5.019, 4.174, 19.293], [5.441, 0.541, 24.451], [9.253, 7.535, 22.925], [5.434, 4.04, 24.457], [8.023, 2.286, 20.39], [4.007, 0.542, 22.924], [2.626, 7.537, 24.396], [6.585, 5.79, 24.028], [5.122, 2.293, 22.635], [5.28, 0.444, 18.948], [5.115, 5.792, 22.642], [2.535, 9.249, 20.247], [2.596, 9.288, 22.44], [10.294, 4.159, 18.187], [0.028, 0.591, 18.124], [3.392, 1.228, 11.951], [1.338, 9.285, 24.02], [2.638, 2.396, 14.498], [7.848, 9.288, 22.441], [2.6, 2.196, 20.249], [0.184, 4.036, 24.454], [9.258, 0.537, 22.923], [6.588, 9.289, 24.022], [1.292, 3.523, 19.443], [4.319, 0.406, 15.689], [1.334, 5.784, 24.024], [6.148, 6.331, 16.895], [8.924, 0.431, 14.246], [3.91, 9.495, 18.68], [7.207, 5.271, 11.943], [2.099, 0.594, 15.458], [5.506, 2.662, 13.111], [0.205, 6.032, 18.954], [5.708, 8.915, 16.674], [4.068, 6.913, 13.904], [4.578, 7.421, 17.954], [1.397, 0.492, 19.694], [9.013, 0.556, 16.542], [9.867, 9.271, 14.748], [0.625, 3.85, 14.62], [1.378, 1.704, 17.072], [0.271, 8.641, 12.439], [8.32, 5.157, 18.217], [6.64, 0.727, 20.365], [0.839, 7.184, 14.812], [8.568, 7.497, 20.712], [0.53, 7.38, 16.986], [3.631, 3.439, 12.845], [2.013, 6.089, 20.175], [8.992, 7.797, 16.901], [0.961, 9.621, 17.02], [6.296, 3.69, 17.701], [7.274, 3.861, 13.446], [3.723, 7.549, 20.71], [7.508, 4.395, 15.719], [9.434, 4.449, 13.782]]}, "run_times": ["melt and quench of 2 cells with the learned potential PET-MAD, 64 runs (172 atoms): 2,159 to 5,336 s each on 4 vCPUs (AMD EPYC, Intel Xeon).", "r²SCAN relaxation, 128 runs (172 atoms): 265 to 5,356 s each on 16 vCPUs (AMD EPYC, Intel Xeon).", "HSE06 single point, 4 runs (172 atoms): 489 to 1,378 s each on 16 vCPUs (AMD EPYC, Intel Xeon)."]}